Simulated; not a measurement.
{"formula": "Y4O(NO3)(OH)9", "space_group": "P2_1", "property": "electric field gradients and quadrupole couplings", "method": {"name": "r²SCAN", "program": "dft", "known_error": "In our tests on 74 crystals, 83 quadrupole couplings of various elements lay typically 10% from the measured ones, and within 25% four times in five, though small ones can be far off."}, "notes": ["The gradients are for atoms at rest. Vzz is the tensor's principal value of largest size. A coupling is the size of eQVzz/h, for the isotope's tabulated quadrupole moment Q (Stone, IAEA, INDC(NDS)-0833, 2021). A site's number counts its element's sites in the structure's order.", "Our tests had no ²H, and no ¹⁴N in a molecule. Where water or a CH₃, NH₃ or NH₄ group turns, a measured coupling is an average, and can be far smaller.", "The remaining notes are on the crystal's structure and ground state.", "The gap in r²SCAN is typically 20 to 30% too narrow, by our tests."], "caution": "Some of these results are doubtful; see the notes after them.", "structure": {"cell": {"a": 3.623, "b": 16.411, "c": 9.362, "beta": 101.37}, "sites": [["N", "2a", 0.1955, 0.0006, 0.2542], ["H", "2a", 0.0199, 0.4784, 0.0657], ["H", "2a", 0.0708, 0.1593, 0.1454], ["H", "2a", 0.0871, 0.8501, 0.1667], ["H", "2a", 0.2945, 0.548, 0.5135], ["H", "2a", 0.3169, 0.3582, 0.5963], ["H", "2a", 0.2755, 0.9095, 0.5248], ["H", "2a", 0.36, 0.6868, 0.7045], ["H", "2a", 0.4786, 0.893, 0.9458], ["H", "2a", 0.6354, 0.0596, 0.0452], ["Y", "2a", 0.1325, 0.3297, 0.273], ["Y", "2a", 0.2069, 0.722, 0.4003], ["Y", "2a", 0.368, 0.0399, 0.7328], ["Y", "2a", 0.4704, 0.2272, 0.9466], ["O", "2a", 0.0502, 0.2135, 0.1034], ["O", "2a", 0.0224, 0.9624, 0.1449], ["O", "2a", 0.1202, 0.0733, 0.2736], ["O", "2a", 0.0811, 0.47, 0.1699], ["O", "2a", 0.0939, 0.791, 0.175], ["O", "2a", 0.2116, 0.5764, 0.422], ["O", "2a", 0.259, 0.3105, 0.5355], ["O", "2a", 0.3275, 0.7367, 0.6497], ["O", "2a", 0.3174, 0.9104, 0.6294], ["O", "2a", 0.351, 0.1753, 0.7194], ["O", "2a", 0.443, 0.9649, 0.3454], ["O", "2a", 0.4967, 0.0899, 0.964], ["O", "2a", 0.4547, 0.8399, 0.9019]], "relaxed_in": "r²SCAN", "starting_structure": "a calculated one from the Materials Project"}, "values": {"sites": {"N": {"Vzz_1e21_V_per_m2": -0.34, "asymmetry": 0.91, "Vzz_axis": "at 86° to its shortest bond (to O)", "isotope": "14N", "quadrupole_coupling_size_MHz": 0.167, "highest_NQR_line_MHz": 0.163}, "H1": {"Vzz_1e21_V_per_m2": 4.14, "asymmetry": 0.01, "isotope": "2H", "quadrupole_coupling_size_MHz": 0.286, "highest_NQR_line_MHz": 0.216}, "H2": {"Vzz_1e21_V_per_m2": 3.99, "asymmetry": 0.01, "isotope": "2H", "quadrupole_coupling_size_MHz": 0.276, "highest_NQR_line_MHz": 0.207}, "H3": {"Vzz_1e21_V_per_m2": 3.84, "asymmetry": 0.0, "isotope": "2H", "quadrupole_coupling_size_MHz": 0.265, "highest_NQR_line_MHz": 0.199}, "H4": {"Vzz_1e21_V_per_m2": 4.06, "asymmetry": 0.0, "isotope": "2H", "quadrupole_coupling_size_MHz": 0.281, "highest_NQR_line_MHz": 0.211}, "H5": {"Vzz_1e21_V_per_m2": 4.23, "asymmetry": 0.0, "isotope": "2H", "quadrupole_coupling_size_MHz": 0.292, "highest_NQR_line_MHz": 0.219}, "H6": {"Vzz_1e21_V_per_m2": 4.44, "asymmetry": 0.01, "isotope": "2H", "quadrupole_coupling_size_MHz": 0.307, "highest_NQR_line_MHz": 0.231}, "H7": {"Vzz_1e21_V_per_m2": 4.5, "asymmetry": 0.01, "isotope": "2H", "quadrupole_coupling_size_MHz": 0.311, "highest_NQR_line_MHz": 0.234}, "H8": {"Vzz_1e21_V_per_m2": 4.58, "asymmetry": 0.01, "isotope": "2H", "quadrupole_coupling_size_MHz": 0.317, "highest_NQR_line_MHz": 0.238}, "H9": {"Vzz_1e21_V_per_m2": 4.41, "asymmetry": 0.02, "isotope": "2H", "quadrupole_coupling_size_MHz": 0.305, "highest_NQR_line_MHz": 0.23}, "Y1": {"Vzz_1e21_V_per_m2": -3.28, "asymmetry": 0.99}, "Y2": {"Vzz_1e21_V_per_m2": 6.92, "asymmetry": 0.1}, "Y3": {"Vzz_1e21_V_per_m2": -7.15, "asymmetry": 0.08}, "Y4": {"Vzz_1e21_V_per_m2": -6.02, "asymmetry": 0.2}, "O1": {"Vzz_1e21_V_per_m2": 10.8, "asymmetry": 0.09, "isotope": "17O", "quadrupole_coupling_size_MHz": 6.69, "highest_NQR_line_MHz": 2.0}, "O2": {"Vzz_1e21_V_per_m2": 21.7, "asymmetry": 0.76, "isotope": "17O", "quadrupole_coupling_size_MHz": 13.4, "highest_NQR_line_MHz": 3.7}, "O3": {"Vzz_1e21_V_per_m2": 21.3, "asymmetry": 0.91, "isotope": "17O", "quadrupole_coupling_size_MHz": 13.2, "highest_NQR_line_MHz": 3.54}, "O4": {"Vzz_1e21_V_per_m2": 11.5, "asymmetry": 0.09, "isotope": "17O", "quadrupole_coupling_size_MHz": 7.12, "highest_NQR_line_MHz": 2.13}, "O5": {"Vzz_1e21_V_per_m2": 11.0, "asymmetry": 0.02, "isotope": "17O", "quadrupole_coupling_size_MHz": 6.81, "highest_NQR_line_MHz": 2.04}, "O6": {"Vzz_1e21_V_per_m2": 11.4, "asymmetry": 0.07, "isotope": "17O", "quadrupole_coupling_size_MHz": 7.07, "highest_NQR_line_MHz": 2.12}, "O7": {"Vzz_1e21_V_per_m2": 12.2, "asymmetry": 0.05, "isotope": "17O", "quadrupole_coupling_size_MHz": 7.53, "highest_NQR_line_MHz": 2.26}, "O8": {"Vzz_1e21_V_per_m2": 12.2, "asymmetry": 0.01, "isotope": "17O", "quadrupole_coupling_size_MHz": 7.58, "highest_NQR_line_MHz": 2.27}, "O9": {"Vzz_1e21_V_per_m2": 11.8, "asymmetry": 0.04, "isotope": "17O", "quadrupole_coupling_size_MHz": 7.28, "highest_NQR_line_MHz": 2.18}, "O10": {"Vzz_1e21_V_per_m2": -1.71, "asymmetry": 0.96, "isotope": "17O", "quadrupole_coupling_size_MHz": 1.06, "highest_NQR_line_MHz": 0.282}, "O11": {"Vzz_1e21_V_per_m2": 21.7, "asymmetry": 0.82, "isotope": "17O", "quadrupole_coupling_size_MHz": 13.4, "highest_NQR_line_MHz": 3.66}, "O12": {"Vzz_1e21_V_per_m2": 12.3, "asymmetry": 0.16, "isotope": "17O", "quadrupole_coupling_size_MHz": 7.62, "highest_NQR_line_MHz": 2.28}, "O13": {"Vzz_1e21_V_per_m2": 12.7, "asymmetry": 0.01, "isotope": "17O", "quadrupole_coupling_size_MHz": 7.87, "highest_NQR_line_MHz": 2.36}}}, "ground_state": {"method": "r²SCAN", "program": "dft", "energy_above_hull_meV_per_atom": 0, "magnetic_order": "none"}, "notes_on_the_results": {"notes": ["By Löwdin's projections, N's p orbital along the axis of Vzz holds 1.15 electrons, and the two across it 0.98 each on average. These counts move charge from anions to cations, so they compare only between sites with like neighbours, and to about 0.03 electron. In our tests an imbalance of under 0.2 electron followed the gradient poorly.", "Where the asymmetry is near 1, Vzz's sign and axis say little."]}, "run_times": {"this_property": ["r²SCAN single point with electric field gradients (54 atoms, 80 k-points): 39 s on 16 vCPUs (AMD EPYC).", "r²SCAN single point (54 atoms, 80 k-points): 56 s on 16 vCPUs (AMD EPYC).", "Together these used 25 vCPU-minutes."]}}